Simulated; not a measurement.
{"formula": "Bi2PtIrO8", "space_group": "P2/m", "property": "Mössbauer parameters", "of": {"nucleus": "193Ir"}, "method": {"name": "r²SCAN", "program": "dft", "known_error": "These runs use the DFT code's usual PAW data, as the ground state did."}, "notes": ["The hyperfine field rests on the calculated magnetic order, leaves out its orbital and dipolar parts, which can be as large, and isn't given as a value. It has hardly been tested at this nucleus, and may be several times off.", "Spin–orbit coupling is left out, which can move the gradients at and beside Bi, Pt and Ir. In our tests it moved some heavy elements' by next to nothing, and Bi's in Bi₂Se₃ by over half.", "The gradients are those of the magnetic state, whose order, uneven filling of the orbitals or slight distortion can give a site a gradient or an asymmetry that the structure's symmetry forbids.", "The gradient at Ir depends on how its open d shell is filled, which spin–orbit coupling, left out here, can change. In our tests on four salts of Fe with nearly degenerate d orbitals, the splittings were mostly 1.6 to 3 times too large.", "The remaining notes are on the crystal's structure and ground state.", "Without a U, r²SCAN can turn an insulating oxide or halide with moments into a metal.", "The magnetic orders were compared without spin–orbit coupling, which is strong on Ir, and can change which is lowest.", "r²SCAN can give a metal moments that are too large, or that the real one lacks, and can choose the wrong order."], "structure": {"cell": {"a": 4.864, "b": 6.625, "c": 4.934, "beta": 90.96}, "sites": [["Bi", "2i", 0, 0.2484, 0], ["Pt", "1g", 0.5, 0, 0.5], ["Ir", "1h", 0.5, 0.5, 0.5], ["O", "2m", 0.226, 0, 0.1956], ["O", "2n", 0.2472, 0.5, 0.2047], ["O", "4o", 0.3125, 0.2533, 0.6527]], "relaxed_in": "r²SCAN", "starting_structure": "a calculated one from the Alexandria database"}, "values": {"sites": {"Ir": {"isomer_shift_mm_per_s": -0.01, "quadrupole_splitting_mm_per_s": 1.95, "Vzz_1e21_V_per_m2": 12.6, "asymmetry": 0.2, "Vzz_axis": "at 88° to its shortest bond (to O)", "contact_hyperfine_field_T": null}}}, "ground_state": {"method": "r²SCAN", "program": "dft", "energy_above_hull_meV_per_atom": 124, "magnetic_order": "antiferromagnetic"}, "notes_on_the_results": {"notes": ["The parameters are for atoms at rest. Velocities are for the γ ray of 73 keV. The splitting has the sign of eQVzz, for the ground level's tabulated quadrupole moment Q of +751 mb (Stone, IAEA, INDC(NDS)-0833, 2021).", "At Ir the calculation gives a contact hyperfine field of size 38.2 T.", "By Löwdin's projections in the DFT code, Ir's d orbitals hold 6.79 electrons, and dxy + dx²−y² − (dxz + dyz)/2 − dz² is −0.35, with z along the axis of Vzz. These counts move charge from anions to cations, so they compare only between sites with like neighbours, and to about 0.03 electron. A positive imbalance makes Vzz more positive, but uneven p orbitals, which aren't counted, often outweigh it.", "The isomer shift is against Ir metal, from the density at the nucleus by a straight line that is fitted to the measured shifts of 7 sites. So few sites make the known error itself unsure, and five of them are complex ions, which we calculated in salts of our own choice."]}, "run_times": {"this_property": ["r²SCAN single point with electric field gradients (24 atoms, 600 k-points, spin-polarised): 1.7 min on 16 vCPUs (Intel Xeon).", "r²SCAN single point with electric field gradients on a coarser k-mesh as a check (24 atoms, 288 k-points, spin-polarised): 3.0 min on 16 vCPUs (Intel Xeon).", "r²SCAN single point (24 atoms, 288 k-points, spin-polarised): 64 s on 16 vCPUs (AMD EPYC).", "Together these used 93 vCPU-minutes."]}}